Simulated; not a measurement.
{"formula": "La6RuPdPt2", "space_group": "R3", "property": "electric field gradients and quadrupole couplings", "method": {"name": "r²SCAN", "program": "our DFT code", "known_error": "These runs use's own PAW data, which differ from the ground state's."}, "notes": ["The gradients are for atoms at rest. Vzz is the tensor's principal value of largest size. A coupling is the size of eQVzz/h, for the isotope's tabulated quadrupole moment Q (Stone, IAEA, INDC(NDS)-0833, 2021). A site's number counts its element's sites in the structure's order.", "Spin–orbit coupling is left out, which can move the gradients at and beside Pt. In our tests it moved some heavy elements' by next to nothing, and Bi's in Bi₂Se₃ by over half."], "caution": "Some of these results are doubtful; see the notes after them.", "values": {"sites": {"La1": {"Vzz_1e21_V_per_m2": -8.82, "asymmetry": 0.95, "isotope": "139La", "quadrupole_coupling_size_MHz": 43.9, "highest_NQR_line_MHz": 8.5}, "La2": {"Vzz_1e21_V_per_m2": 7.89, "asymmetry": 0.82, "isotope": "139La", "quadrupole_coupling_size_MHz": 39.3, "highest_NQR_line_MHz": 7.82}, "Ru": {"Vzz_1e21_V_per_m2": -4.03, "asymmetry": 0.0, "isotope": "101Ru", "quadrupole_coupling_size_MHz": 44.8, "highest_NQR_line_MHz": 13.4}, "Pd": {"Vzz_1e21_V_per_m2": -6.19, "asymmetry": 0.0, "isotope": "105Pd", "quadrupole_coupling_size_MHz": 98.7, "highest_NQR_line_MHz": 29.6}, "Pt1": {"Vzz_1e21_V_per_m2": -11.8, "asymmetry": 0.0, "Vzz_axis": "along c (towards a neighbouring Ru)"}, "Pt2": {"Vzz_1e21_V_per_m2": -12.5, "asymmetry": 0.0, "Vzz_axis": "along c (towards a neighbouring Pd)"}}}, "structure": {"cell": {"a": 7.252, "c": 20.222}, "sites": [["La", "9b", 0.0008, 0.667, 0], ["La", "9b", 0.0062, 0.3557, 0.506], ["Ru", "3a", 0, 0, 0.9238], ["Pd", "3a", 0, 0, 0.4282], ["Pt", "3a", 0, 0, 0.0833], ["Pt", "3a", 0, 0, 0.5802]], "relaxed_in": "r²SCAN", "starting_structure": "a calculated one from the Alexandria database"}, "ground_state": {"method": "r²SCAN", "program": "our DFT code", "energy_above_hull_meV_per_atom": 66, "magnetic_order": "none"}, "notes_on_the_results": {"notes": ["By Löwdin's projections in our DFT code, Pt1's d orbitals hold 8.97 electrons, and dxy + dx²−y² − (dxz + dyz)/2 − dz² is +0.03, with z along the axis of Vzz; Pt2's d orbitals hold 8.98 electrons, and dxy + dx²−y² − (dxz + dyz)/2 − dz² is 0.00, with z along the axis of Vzz. These counts move charge from anions to cations, so they compare only between sites with like neighbours, and to about 0.03 electron. A positive imbalance makes Vzz more positive, but uneven p orbitals, which aren't counted, often outweigh it.", "The gradient at Pd, Pt1 and Pt2 is what is left of large parts that cancel. In our repeats of gradients over 0.3 × 10²¹ V/m² that passed our other checks, our DFT code's and VASP's sizes differed by over a quarter at 3 of 36 sites of Pd.", "At La1, La2, Ru and Pd, a coarser mesh of k-points may change the gradient by up to a quarter, or by 0.04 × 10²¹ V/m² where it is small.", "We haven't compared a gradient at Pt1 and Pt2 with measurement, so the known error doesn't cover it.", "Where the asymmetry is near 1, Vzz's sign and axis say little."]}, "run_times": {"this_property": ["Our DFT code, r²SCAN single point with electric field gradients (10 atoms, 1,600 k-points): 3.3 min on 16 vCPUs (Intel Xeon).", "Our DFT code, r²SCAN single point with electric field gradients on a coarser k-mesh as a check (10 atoms, 9×9×9 k-mesh): 4.5 min on 4 vCPUs (Intel Xeon).", "Our DFT code, r²SCAN single point (10 atoms, 7×7×7 k-mesh): 30 s on 16 vCPUs (AMD EPYC).", "Together these used 79 vCPU-minutes."]}}